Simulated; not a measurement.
{"formula": "Cs2CoBr2F2", "space_group": "C2/m", "property": "magnetic ordering temperature, exchange couplings and magnons", "method": {"name": "r²SCAN+U+rVV10 (U = 2.3 eV on Co) fit to collinear orders' energies, with a classical Monte Carlo", "program": "The DFT code and UppASD 6.0.2", "known_error": "On oxides and fluorides with a U it was mostly too low, and came within a quarter of the measured ordering temperature for 7 of 9 in our first test but only 1 of 11 in a second, where it gave 0.1 to 2 times the measured one, and it was far too high for a ferromagnetic iodide."}, "notes": ["These values belong to the calculated collinear order, which may well not be the real one, and another order would have others.", "The couplings are from the energies of collinear orders, with the relaxed crystal held. 16 runs were made, in cells of up to 28 atoms. The k-meshes have 12 to 36 points.", "The model leaves out anisotropy, which can hold a collinear order against a small gain.", "The Curie–Weiss temperature is much rougher than an ordering temperature, and can have the wrong sign where couplings compete.", "A coupling's neighbours are the number of such pairs that an atom of its first site has, on average.", "With the same couplings, quantum spins S would have mean-field and Curie–Weiss temperatures (S + 1)/S times as large as these classical ones.", "With a U the couplings and magnons may still be too strong. Classical spins order too low, which can hide that in the temperature.", "The remaining notes are on the crystal's structure and ground state.", "In our tests on five chlorides and bromides, the gap in r²SCAN with a U was up to 1.5 eV too narrow. We have tested no fluoride, whose gap may be several eV too narrow.", "r²SCAN+U+rVV10 can choose the wrong magnetic order, or give one to a crystal that really has none."], "caution": "Some of these results are doubtful; see the notes after them.", "values": {"curie_temperature_K": null, "mean_field_temperature_K": null, "curie_weiss_temperature_K": 6.9, "model_keeps_the_order": false, "magnon_bandwidth_meV": null, "mean_spins_with_what_they_induce_μB": {"Co": 3.0}, "chief_couplings": [{"pair": "Co–Co", "distance_Å": 4.12, "neighbours": 2, "J_meV": 1.05}, {"pair": "Co–Co", "distance_Å": 7.63, "neighbours": 4, "J_meV": -0.01}, {"pair": "Co–Co", "distance_Å": 7.81, "neighbours": 2, "J_meV": -0.02}, {"pair": "Co–Co", "distance_Å": 8.25, "neighbours": 2, "J_meV": -0.11}]}, "structure": {"cell": {"a": 13.491, "b": 4.124, "c": 7.806, "beta": 119.9}, "sites": [["Cs", "4i", 0.1826, 0, 0.7145], ["Co", "2a", 0, 0, 0], ["Br", "4i", 0.4606, 0, 0.7399], ["F", "4i", 0.1567, 0, 0.0647]], "relaxed_in": "r²SCAN+U+rVV10 (U = 2.3 eV on Co)", "starting_structure": "a calculated one from the Alexandria database"}, "ground_state": {"method": "r²SCAN+U+rVV10", "program": "dft", "energy_above_hull_meV_per_atom": 72, "magnetic_order": "ferromagnetic", "kind_of_order_is_decided_in_this_method": false}, "notes_on_the_results": {"notes": ["They are fitted to E = −Σ J e·e over pairs of unit vectors, so a positive J favours parallel spins. There are 5 couplings, out to 8.2 Å, which take in those of longer bonds. Of the couplings, 1 is too small to tell from none, and taken as none. The fit misses the energies by 0.01 meV per spin, where those energies span 2.2 meV per spin. One of the orders lies 0.07 meV per spin below the calculated order.", "All of one atom's couplings add up to: Co +1.80 meV.", "Cooled in UppASD, the model ends in another collinear order, 0.08 meV per spin below this order. That gain is 8.1% of the cooled state's energy. In that state the Co–Co pairs at 7.63 Å that are parallel in this order have a mean cosine of −1.00, and the Co–Co pairs at 7.81 Å that are parallel in this order have a mean cosine of −1.00.", "In a classical Monte Carlo (UppASD) the cooled state orders at 1.7 K, against 7.6 K in mean field. Since that state isn't the collinear order that was calculated, neither of its temperatures is given as a value.", "The remaining notes are on the crystal's structure and ground state.", "The magnetic order is undecided, since the lowest states are too close to rank with confidence."]}, "run_times": {"this_property": ["r²SCAN+U+rVV10 single point, 14 runs (spin-polarised): from 7 s to 36 s (both of those: 14 atoms, 36 k-points) on 16 vCPUs (Intel Xeon), summing to 3.9 min.", "r²SCAN+U+rVV10 single point, 2 runs (14 atoms, 24 k-points, spin-polarised): 22 to 34 s each on 4 vCPUs (Intel Xeon).", "UppASD, classical Heisenberg Monte Carlo temperature scan with the model's ground state (1 spin and 5 couplings per cell, supercells of some thousands of spins): 31 s on 16 vCPUs (AMD EPYC).", "Together these used 75 vCPU-minutes."]}}